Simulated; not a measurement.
{"formula": "La2IrZn3Ga4", "space_group": "P-4m2", "property": "plasma frequency and Fermi velocity", "method": {"name": "r²SCAN", "program": "The DFT code and BoltzTraP2 26.3.1", "known_error": "In our tests on 28 metals, its plasma frequencies missed the measured ones by 13% in the median and were mostly too high, most of all in the magnets Fe and FeSn, at 1.7 and 2.6 times the measured."}, "notes": ["BoltzTraP2 interpolated the bands from 252 irreducible k-points. The sums over the Fermi surface are at 300 K, without spin–orbit coupling. The plasma frequency is Drude's, unscreened. All electrons are taken to have one mean free path λ, which isn't calculated. Correlations that make electrons heavier are left out."], "structure": {"cell": {"a": 4.277, "c": 10.544}, "sites": [["La", "2g", 0, 0.5, 0.2462], ["Ir", "1a", 0, 0, 0], ["Zn", "1b", 0.5, 0.5, 0], ["Zn", "2g", 0, 0.5, 0.6342], ["Ga", "1c", 0.5, 0.5, 0.5], ["Ga", "1d", 0, 0, 0.5], ["Ga", "2g", 0, 0.5, 0.8726]], "relaxed_in": "r²SCAN", "starting_structure": "a calculated one from the Alexandria database"}, "values": {"plasma_frequency_eV": 4.25, "rms_fermi_velocity_1e5_m_per_s": 5.09, "resistivity_times_mean_free_path_1e-16_ohm_m2": 15.7, "lowest_plasma_frequency_eV": 3.94, "highest_plasma_frequency_eV": 4.4, "resistivity_times_mean_free_path_along_best_axis_1e-16_ohm_m2": 14.9, "resistivity_times_mean_free_path_along_worst_axis_1e-16_ohm_m2": 17.6}, "ground_state": {"method": "r²SCAN", "program": "dft", "energy_above_hull_meV_per_atom": 68, "magnetic_order": "none"}, "notes_on_the_results": {"notes": ["The plasma frequency is 4.40 eV in the ab plane and 3.94 along c, with a root mean square of 4.25. On their own k-mesh, these sums have 0.51 states per eV and atom at the Fermi level.", "The resistivity times λ is 14.9 × 10⁻¹⁶ Ω m² in the ab plane and 17.6 along c, with a harmonic mean of 15.7."]}, "run_times": {"this_property": ["r²SCAN single point with band energies (10 atoms, 256 k-points, bands at 50 k-points): 25 s on 4 vCPUs (AMD EPYC).", "r²SCAN single point with band energies, 4 runs (10 atoms, 256 k-points): from 13 s (bands at 115 k-points) to 28 s (bands at 320 k-points) on 16 vCPUs (AMD EPYC), summing to 82 s.", "BoltzTraP2, band interpolation and Boltzmann transport, 3 runs (10 atoms, 6 bands): from 4 s (115 irreducible k-points) to 5 s (50 irreducible k-points) on 4 vCPUs (AMD EPYC), summing to 13 s.", "Together these used 24 vCPU-minutes."]}}